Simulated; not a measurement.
{"formula": "TmPtSb", "space_group": "F-43m", "property": "point defect", "of": {"defect": "Sn on Sb's site"}, "method": {"name": "HSE06 supercell at one k-point, with the atoms held where r²SCAN left them after a search in PBEsol, and corrected for its size", "program": "VASP 6.6.1, with our DFT code for the band gap and the permittivities, and pydefect 0.10.1 for the correction"}, "notes": ["Charges from +1 to −1 were calculated, in a supercell of 48 atoms whose images lie 11.3 Å apart. There, at one mean-value k-point, away from Γ, VASP relaxed eight defect structures with PBEsol, and then, with r²SCAN, the best at each charge that the defect held. A relaxation stops, often at its first step in the second functional, once it is predicted to gain under 4 meV more in the first or 8 meV in the second, and that gain is counted. One that runs out of steps may have up to 50 meV left. The size correction (after Kumagai and Oba) uses a static permittivity of 16.8, from our DFT code's perturbation theory with r²SCAN. That functional gives this crystal a direct gap of only 0.29 eV, so the permittivity is a rough one, from a coarse k-mesh that avoids the points of high symmetry.", "This method can miss carriers that trap themselves on low-spin Co in its oxides, so it may miss one on Pt here, and a shallow level may in truth be deep.", "Only the nearest neighbours are listed, so longer bonds may be left out.", "A shallow level's depth isn't the hybrid's own, since the model takes its mass and permittivity from the study in r²SCAN.", "The remaining notes are on the crystal's structure and ground state.", "Tm is calculated as trivalent, with its 4f electrons held in the core, so their moment and levels are left out. Its PAW file is pslibrary's, regenerated with an added f projector that was set by agreement with VASP.", "Tm's empty 4f level may really lie below the conduction band, and narrow the gap.", "The ground state's band edges weren't searched for again with spin–orbit coupling, so its gap with that may be too wide. The ground state's two gaps alone don't show whether spin–orbit coupling has inverted the bands.", "With spin–orbit coupling a gap in r²SCAN is usually too narrow, unless the bands are inverted, so it needn't be nearer the real one than the gap without.", "The ground state's values with spin–orbit coupling are our DFT code's without it, plus the changes that VASP finds in r²SCAN, since our DFT code can't add it with our PAW files that hold 4f electrons in the core."], "caution": "Some of these results are doubtful; see the notes after them.", "structure": {"cell": {"a": 6.511}, "sites": [["Tm", "4a", 0, 0, 0], ["Pt", "4c", 0.25, 0.25, 0.25], ["Sb", "4b", 0.5, 0.5, 0.5]], "relaxed_in": "r²SCAN", "starting_structure": "a calculated one from the Materials Project"}, "values": {"host_band_gap_eV": 0.61, "stable_charges": [0, -1], "transition_levels": [{"charges": "0/-1", "above_valence_band_eV": 0.01, "below_conduction_band_eV": 0.6, "kind": "shallow acceptor"}]}, "ground_state": {"method": "r²SCAN", "program": "our DFT code", "energy_above_hull_meV_per_atom": 0, "magnetic_order_without_4f_moments": "none"}, "notes_on_the_results": {"notes": ["VASP then ran HSE06 on two of the defect's structures and on the perfect cell, with the atoms held. Those are the states that were stable in r²SCAN or might become so, and the hybrid hasn't tested any other charge. The valence-band top is the perfect cell's highest level, moved by r²SCAN's step from its k-point to the true top, and the gap of 0.6 eV is HSE06's by our DFT code. These values leave out spin–orbit coupling, which narrows the ground state's gap by 0.23 eV. The 4f electrons of Tm are held in the core, so any band edge, level or trapping that they would bring is left out.", "As the Fermi level rises through the gap, the defect's charge goes from 0 to −1. (0/−1) is shallow: no deeper state of its hole was found, and a hydrogen-like model with a calculated band mass of 0.31 free-electron masses binds it by roughly 0.015 eV. No positive state was found to be stable in the gap.", "Counting from the valence-band top, the study from r²SCAN's energies, in the same gap, has (0/−1) shallow, about 0.015 eV from the valence-band top by a hydrogen-like model.", "At a charge of −1, it has 4 Pt at 2.82 Å and 6 Tm at 3.23 Å, where Sb had 4 Pt at 2.82 Å and 6 Tm at 3.26 Å.", "In HSE06 some of the charge is in a band at a charge of 0, so that state is left out.", "These further numbers aren't settled. A state at a charge of 0 isn't counted, since some of the charge is in a band. If it is counted, then by HSE06's own states, at 0 and −1, (0/−1) lies 0.30 eV inside the valence band. The energy of so spread a hole depends on the cell. At its one k-point, the perfect crystal's highest filled level lies 0.60 eV below the valence-band top, and the hole gains up to 0.12 eV by exchange with itself.", "The remaining notes are on the crystal's structure and ground state.", "Without spin–orbit coupling, a narrow gap in r²SCAN of a compound of Sb, Te, Hg or Tl can be too wide as well as too narrow."], "on_the_method": {"known_error": "Only two deep acceptors' levels were checked, which were 0.06 and 0.13 eV deeper than measured."}}, "run_times": {"this_property": ["Our DFT code, r²SCAN single point (3 atoms, 5×5×5 k-mesh): 4 s on 4 vCPUs (AMD EPYC).", "Our DFT code, HSE06 single point (3 atoms, 6×6×6 k-mesh): 12 s on 16 vCPUs (AMD EPYC).", "Our DFT code, HSE06 single point with band energies (3 atoms, 6×6×6 k-mesh, bands at 2 k-points): 25 s on 16 vCPUs (AMD EPYC).", "Our DFT code, r²SCAN single point with band energies (3 atoms, 7×7×7 k-mesh, bands at 4 k-points): 5 s on 4 vCPUs (AMD EPYC).", "Our DFT code, r²SCAN DFPT permittivity and Born charges with their ground state (3 atoms, 5×5×5 k-mesh): 31 s on 4 vCPUs (AMD EPYC).", "Our DFT code, r²SCAN DFPT Γ-point phonons with their ground state (3 atoms, 5×5×5 k-mesh): 48 s on 4 vCPUs (AMD EPYC).", "pydefect, finite-size charge corrections, 8 runs: 2 to 3 s each on 4 vCPUs, summing to 18 s.", "Its runs, timed or not, include those on the perfect crystal, and the semilocal search for the defect's structures."]}}